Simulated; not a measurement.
{"formula": "Hf2ZrN", "space_group": "Cmmm", "property": "phonon-limited electrical resistivity", "method": {"name": "Harmonic phonons and their coupling to the electrons by linear response in r²SCAN, without spin–orbit coupling, and then the Boltzmann equation, whose result our own script scales to the converged plasma energy", "program": "dft", "known_error": "In our tests it gave 0.35 to 1.6 times the measured resistivities of 37 compounds, and typically 0.85 times."}, "notes": ["Hf and Zr are ordered here on sites with like surroundings, over which a real sample may mix them at random. The resistivity is the ordered model's. Scattering by disorder is left out, and can far outweigh the phonons', so the disordered alloy's may be many times higher.", "The mesh of phonons stands for a supercell 11 Å wide. The electrons' smearing of 0.4 eV, with which the phonons were calculated, can hide a weak charge-density wave. For the sums over the Fermi surface, the phonons and their coupling were interpolated onto a much denser mesh.", "The resistivity that is given without an axis is the inverse of the conductivity's mean over directions, the mean free path is a mean too, and the plasma energy a root mean square.", "In our tests on 20 superconductors, λ in r²SCAN was typically 1.5 times the value inferred from experiment."], "caution": "Some of these results are doubtful; see the notes after them.", "values": {"resistivity_300K_microohm_cm": 25, "resistivity_by_axis_300K_microohm_cm": {"a": 35, "b": 22, "c": 21}, "resistivity_rise_300K_percent_per_K": 0.39, "resistivity_77K_microohm_cm": 3.3, "resistivity_of_8nm_wire_along_best_of_three_axes_300K_microohm_cm": 37, "current_weighted_mean_free_path_300K_nm": 8.0, "drude_lifetime_300K_fs": 14, "electronic_thermal_conductivity_by_wiedemann_franz_300K_W_per_m_K": 30, "plasma_energy_eV": 3.7, "plasma_energy_by_axis_eV": {"a": 3.0, "b": 3.8, "c": 4.3}, "root_mean_square_fermi_speed_1e6_m_per_s": 0.49, "states_of_both_spins_at_fermi_level_per_eV_per_atom": 0.39, "electron_phonon_coupling_lambda": 0.3, "transport_electron_phonon_coupling": 0.35, "phonon_energy_below_which_half_of_the_transport_coupling_lies_meV": 20, "phonon_energy_below_which_half_of_the_resistivity_at_77K_lies_meV": 16}, "structure": {"cell": {"a": 4.859, "b": 9.08, "c": 3.2}, "sites": [["Hf", "4i", 0, 0.1615, 0], ["Zr", "2c", 0.5, 0, 0.5], ["N", "2d", 0, 0, 0.5]], "relaxed_in": "r²SCAN", "starting_structure": "a calculated one, made by putting other elements into a structure from the Materials Project or the Crystallography Open Database and relaxing it with the learned potential PET-OMat"}, "ground_state": {"method": "r²SCAN", "program": "dft", "energy_above_hull_meV_per_atom": 6, "magnetic_order": "none"}, "notes_on_the_results": {"notes": ["In μΩ cm, the resistivity is 1207 times the transport coupling, λ_tr, over the square of the plasma energy in eV, times 0.90 for how fully 300 K excites the phonons, and times 0.91 for the rest: the current favours the states that scatter least, and the bands change within kT of the Fermi level. The rise with temperature and the value at 77 K are by Ziman's formula, which at 77 K lay 10 to 80% above the full Boltzmann equation in our tests.", "The wire is a square one along c, the best of three directions at right angles, whose walls scatter every electron diffusely. Wires in other directions may differ: in our two tests on cubic metals, they gave up to 7% more in NiAl, and about twice as much in ReO₃.", "The mean free path isn't scaled to the converged plasma energy, and its convergence with the mesh for the Fermi surface wasn't checked. With an eighth of the points on the mesh for the Fermi surface, the resistivity comes out 1% lower, and the wire's differs by 1%. The full mesh's density of states is within 3% of the converged one. The phonons' own mesh wasn't refined. At q = (0.5, 0.5, 0) and q = (0.5, 0.5, 0.5) in the reciprocal axes of the cell that is given, where a distortion would double the primitive cell, the phonons are merely interpolated, so an instability there could be missed."]}, "run_times": {"this_property": ["r²SCAN single point (4 atoms, 120 k-points): 5 s on 4 vCPUs (Intel Xeon 6975P-C).", "r²SCAN relaxation, 2 runs (4 atoms): 7 s (540 k-points, 3 steps) and 24 s (3,000 k-points, 4 steps) on 4 vCPUs (AMD EPYC 9R45).", "r²SCAN DFPT electron–phonon coupling with its ground state, Boltzmann resistivity and Eliashberg equations (4 atoms, 648 k-points, 24-point q-mesh, 12,288-point fine k- and q-mesh): 15 min on 60 vCPUs (AMD EPYC).", "Together these used 15 vCPU-hours."]}}